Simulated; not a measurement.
{"formula": "KCr3Te3", "space_group": "P6_3/m", "property": "orbital make-up of the electronic states", "method": {"name": "r²SCAN, with Löwdin's projections of the states", "program": "our DFT code", "known_error": "In our tests on 61 crystals, our DFT code and VASP agreed within 0.05 eV on a centre and 1 point on a share nine times in ten, but another choice of orbitals often changes a share by 10 to 60% of itself, and typically moves a centre by 0.1 eV, or by 0.3 for an early metal's d and 0.7 for a metal's p."}, "notes": ["Our DFT code projects the states on free atoms' orbitals, made orthogonal by Löwdin's method, and our own script averages over energy, so counts and shares are approximate.", "A shell's centre is the mean energy of the middle 80% of its filled states, over all its element's atoms, and its marks are the means around their 10% and 90% points. Its count includes its share of the bonds, so a formally empty shell has one too.", "Energies are from the valence-band top, and states are counted down to −17 eV. A shell may have gaps between its marks, so its centre is a mean and needn't be a level. Weight in a distant band can pull a mark far out, and the centre too.", "The shares of the highest filled and the lowest empty state are means over any states that are degenerate with them. Those within 0.3 eV can differ, since a flatter band nearby can outweigh that state.", "The rest of the states lies in shells that aren't named, such as most elements' outer s, or in no orbital, as between the atoms. Most metals' empty p shells aren't projected on, so their neighbours' counts and shares take in part of that weight.", "These states are calculated without spin–orbit coupling, which would split Te 5p.", "The remaining notes are on the crystal's structure and ground state.", "r²SCAN can choose the wrong magnetic order, or give one to a crystal that really has none.", "r²SCAN puts the magnetic metals Cr, Fe and Co too low in energy beside many of their compounds, so this crystal's energy above the hull may be too high."], "caution": "The crystal's structure or ground state is in some doubt; see the notes after the results.", "structure": {"cell": {"a": 9.682, "c": 4.739}, "sites": [["K", "2c", "1/3", "2/3", 0.25], ["Cr", "6h", 0.0385, 0.1983, 0.25], ["Te", "6h", 0.3563, 0.2883, 0.25]], "relaxed_in": "r²SCAN", "starting_structure": "a guess, made by putting other elements into another crystal's structure, and relaxing or resizing it with learned potentials"}, "values": {"filled_shells": {"K 3p": {"electrons_per_atom": 6.0, "centre_eV": -14.48, "lower_mark_eV": -14.5, "upper_mark_eV": -14.5}, "Cr 3d": {"electrons_per_atom": 5.0, "centre_eV": -1.6, "lower_mark_eV": -3.5, "upper_mark_eV": -0.4}, "Te 5s": {"electrons_per_atom": 1.8, "centre_eV": -11.14, "lower_mark_eV": -11.7, "upper_mark_eV": -8.3}, "Te 5p": {"electrons_per_atom": 4.7, "centre_eV": -2.66, "lower_mark_eV": -4.3, "upper_mark_eV": -0.7}}, "shares_within_0.3_eV_of_the_valence_band_top_percent": {"Cr 3d": 56, "Te 5p": 39, "the rest": 5}, "shares_within_0.3_eV_of_the_conduction_band_bottom_percent": {"Cr 3d": 57, "Te 5p": 34, "Te 5s": 3, "the rest": 6}, "shares_of_the_highest_filled_state_percent": {"Te 5p": 62, "Cr 3d": 34, "the rest": 3}, "shares_of_the_lowest_empty_state_percent": {"Cr 3d": 59, "Te 5p": 29, "Te 5s": 5, "the rest": 7}}, "ground_state": {"method": "r²SCAN", "program": "our DFT code", "energy_above_hull_meV_per_atom": 19, "magnetic_order": "antiferromagnetic"}, "notes_on_the_results": {"notes": ["The highest energy at which K 3p holds most of the states is −14.45 eV, and the next band begins 2.30 eV above that.", "The remaining notes are on the crystal's structure and ground state.", "Without a U, the gap in r²SCAN of a compound with moments on an open d shell can be several times too narrow."]}, "run_times": {"this_property": ["Our DFT code, r²SCAN single point with density of states (14 atoms, 96 k-points, 588-point k-mesh for the density of states, spin-polarised): 62 s on 16 vCPUs (AMD EPYC)."]}}